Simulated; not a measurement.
{"formula": "Ba2ZnTeO6", "space_group": "Fm-3m", "property": "effective masses", "method": {"name": "r²SCAN without spin–orbit coupling or phonons, as the bare bands' conductivity masses, averaged over each edge's carriers at 300 K", "program": "The DFT code and BoltzTraP2 26.3.1"}, "notes": ["The distance to the next band is the least at one k-point, among the states within 0.1 eV of the edge.", "The remaining notes are on the crystal's structure and ground state.", "The gap of an oxide of Zn, Cd, In or tetravalent Sn in r²SCAN is often half the real one."], "caution": "Some of these results are doubtful; see the notes after them.", "structure": {"cell": {"a": 8.148}, "sites": [["Ba", "8c", 0.25, 0.25, 0.25], ["Zn", "4a", 0, 0, 0], ["Te", "4b", 0.5, 0.5, 0.5], ["O", "24e", 0.2617, 0, 0]], "relaxed_in": "r²SCAN", "starting_structure": "a calculated one from the Materials Project"}, "values": {"electron_mass_mₑ": 0.25, "electron_density_of_states_mass_mₑ": 0.24, "effective_density_of_conduction_states_at_300_K_per_cm3": 2.9e+18, "conduction_bottom_at": "Γ", "distance_to_the_next_conduction_band_eV": 4.15, "hole_mass_mₑ": 2.2, "hole_density_of_states_mass_mₑ": 7.1, "effective_density_of_valence_states_at_300_K_per_cm3": 4.8e+20, "valence_top_at": "Γ", "distance_to_the_next_valence_band_eV": 0.0}, "ground_state": {"method": "r²SCAN", "program": "dft", "energy_above_hull_meV_per_atom": 0, "magnetic_order": "none"}, "notes_on_the_results": {"notes": ["Three bands meet at the valence top.", "The gap of these bands, 1.56 eV, is well under HSE06's with spin–orbit coupling, 2.62, so a light band's mass is probably too light."], "on_the_method": {"known_error": "These bands' gap is far from HSE06's, which our tests don't cover, and a light band's mass can then be off by a factor of two or more."}}, "run_times": {"this_property": ["r²SCAN single point with band energies, 4 runs (10 atoms, 4×4×4 k-mesh): from 4 s (bands at 20 k-points) to 10 s (bands at 153 k-points) on 4 vCPUs (AMD EPYC), summing to 27 s.", "r²SCAN single point with band energies, 2 runs (10 atoms, 4×4×4 k-mesh, bands at 320 k-points): 8 to 11 s each on 16 vCPUs.", "BoltzTraP2, band interpolation and Boltzmann transport (10 atoms, 5 bands, 278 irreducible k-points): 11 s on 4 vCPUs (AMD EPYC).", "Together these used 7.6 vCPU-minutes."]}}